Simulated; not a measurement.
{"formula": "K2LiInAs2", "space_group": "Cmce", "property": "electric field gradients and quadrupole couplings", "method": {"name": "r²SCAN+rVV10", "program": "dft", "known_error": "In our tests on 74 crystals, 83 quadrupole couplings of various elements lay typically 10% from the measured ones, and within 25% four times in five, though small ones can be far off."}, "notes": ["The gradients are for atoms at rest. Vzz is the tensor's principal value of largest size. A coupling is the size of eQVzz/h, for the isotope's tabulated quadrupole moment Q (Stone, IAEA, INDC(NDS)-0833, 2021). A site's number counts its element's sites in the structure's order.", "Spin–orbit coupling is left out, which can move the gradients at and beside In. In our tests it moved some heavy elements' by next to nothing, and Bi's in Bi₂Se₃ by over half.", "The remaining notes are on the crystal's structure and ground state.", "The gap in r²SCAN+rVV10 is typically 20 to 30% too narrow, by our tests."], "values": {"sites": {"K1": {"Vzz_1e21_V_per_m2": -0.41, "asymmetry": 0.1, "isotope": "39K", "quadrupole_coupling_size_MHz": 0.594, "highest_NQR_line_MHz": 0.297}, "K2": {"Vzz_1e21_V_per_m2": 0.57, "asymmetry": 0.39, "isotope": "39K", "quadrupole_coupling_size_MHz": 0.836, "highest_NQR_line_MHz": 0.429}, "Li": {"Vzz_1e21_V_per_m2": -0.021, "asymmetry": 0.47, "isotope": "7Li", "quadrupole_coupling_size_MHz": 0.02, "highest_NQR_line_MHz": 0.011}, "In": {"Vzz_1e21_V_per_m2": -0.97, "asymmetry": 0.16, "isotope": "115In", "quadrupole_coupling_size_MHz": 18.1, "highest_NQR_line_MHz": 3.01}, "As1": {"Vzz_1e21_V_per_m2": -14.7, "asymmetry": 0.47, "Vzz_axis": "at 89° to its shortest bond (to In)", "isotope": "75As", "quadrupole_coupling_size_MHz": 110, "highest_NQR_line_MHz": 57.1}, "As2": {"Vzz_1e21_V_per_m2": -13.3, "asymmetry": 0.09, "Vzz_axis": "at 87° to its shortest bond (to In)", "isotope": "75As", "quadrupole_coupling_size_MHz": 100, "highest_NQR_line_MHz": 50.1}}}, "structure": {"cell": {"a": 12.818, "b": 15.461, "c": 6.367}, "sites": [["K", "8e", 0.25, 0.1766, 0.25], ["K", "8f", 0, 0.1741, 0.7263], ["Li", "8d", 0.3805, 0, 0], ["In", "8d", 0.1319, 0, 0], ["As", "8e", 0.25, 0.3987, 0.25], ["As", "8f", 0, 0.0984, 0.2312]], "relaxed_in": "r²SCAN+rVV10", "starting_structure": "a measured one from the Crystallography Open Database"}, "ground_state": {"method": "r²SCAN+rVV10", "program": "dft", "energy_above_hull_meV_per_atom": 0, "magnetic_order": "none"}, "notes_on_the_results": {"notes": ["By Löwdin's projections, As1's p orbital along the axis of Vzz holds 1.67 electrons, and the two across it 1.33 each on average; As2's p orbital along the axis of Vzz holds 1.66 electrons, and the two across it 1.34 each on average. These counts move charge from anions to cations, so they compare only between sites with like neighbours, and to about 0.03 electron. In our tests such counts followed large changes of a gradient, but not always those of about 10%."]}, "run_times": {"this_property": ["r²SCAN+rVV10 single point with electric field gradients (24 atoms, 72 k-points): 17 s on 16 vCPUs (AMD EPYC).", "r²SCAN+rVV10 single point (24 atoms, 72 k-points): 25 s on 16 vCPUs (AMD EPYC).", "Together these used 11 vCPU-minutes."]}}